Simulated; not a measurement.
{"material": "amorphous Ge₃₉Te₃₇Se₂₄", "family": "selector and phase-change alloys", "design": {"base": "Ge", "second": "Se", "second_percent": 24, "third": "Te", "third_percent": 37, "fourth": null, "fourth_percent": 0}, "nominal_atomic_percent": {"Ge": 39.0, "Se": 24.0, "Te": 37.0}, "method": "One cell of this glass, which learned potentials quenched from the melt and DFT then relaxed. One cell's values scatter about the glass's. The melts were cooled under a load, which was chosen to bring six trial glasses near their measured densities. So fast a quench leaves more disorder than a real glass has, and the composition may really crystallise or unmix. VASP then calculated the cells in r²SCAN+rVV10 at one k-point, without spin. A cell counts as relaxed if no force is over 0.15 eV/Å. A learned potential proposes how the ions follow a strain or a field, and directions in which it slides are pinned. That can leave one cell's modulus a fifth too high. The moduli are Voigt's averages, an upper bound. Neighbours are counted within 0.4 Å of the sum of their covalent radii but not across four-membered rings, and their means are over the atoms. The mean bond length averages each kind of bond's median. The formation energy is from the elements' crystals and molecules, whose runs had their own cutoff and k-meshes, with no correction. The electrons' responses are plain r²SCAN's. The spectrum is of independent electrons on a finer mesh, with the empty bands raised by HSE06's shift. Tauc's line is fitted where α is 100,000 to 400,000 per cm. The index is at 1550 nm, from that spectrum alone. The index leaves out the defects' absorption, below the Tauc gap or under 0.25 eV in r²SCAN. A nearly gapless cell's index can be a fifth from the others'.", "check_against_measurements": {"summary": "Against measurements on chalcogenide films and glasses, this method's mean error, and its root-mean-square error in a change, were: density 3% low and 4% (32 cases, and 1 with no value); Young's modulus 14% low and 20% (32 cases); index 7% high and 11% (18 cases); dielectric constant κ 4% high and 24% (8 cases, and 2 with no value); Tauc gap 22% low and 29% (27 cases). Over amorphous materials of all sorts, they were 1% high and 2% for 50 bond lengths, and 1% high and 13% for 53 coordination numbers. Between like materials the Tauc gap did no better than predicting no change. There were too few cases to judge dielectric constant κ. No formation energy or thermal conductivity was compared.", "properties": {"density": {"bar": "met", "least_change_taken_as_resolved": "10%"}, "Young's modulus": {"bar": "missed, with an error in a change of 20%, against a bar of 13% and 44% for predicting no change", "least_change_taken_as_resolved": "22%"}, "refractive index": {"bar": "missed, with an error in a change of 11%, against a bar of 3.5% and 22% for predicting no change", "least_change_taken_as_resolved": "13%"}, "mean bond length": {"bar": "missed, with an error in a change of 2.7% among films, against a bar of 2% and 22% for predicting no change", "least_change_taken_as_resolved": "4%"}, "mean coordination number": {"bar": "missed, with an error in a change of 13% (15% among films), against a bar of 10% and 69% for predicting no change", "least_change_taken_as_resolved": "17%"}}, "failed": {"Tauc gap, between like materials": "an error in a change of 29%, against a bar of 9% and 24% for predicting no change"}}, "atoms_in_the_cell": {"Ge": 39, "Se": 24, "Te": 37}, "density_g_per_cm3": 4.976, "youngs_modulus_gpa": 22.118, "mean_coordination": 2.74, "mean_bond_length_angstrom": 2.546, "formation_energy_ev_per_atom": -0.053, "static_dielectric_constant": 14.625, "refractive_index": 3.368, "tauc_gap_ev": 0.915, "bulk_modulus_gpa": 17.246, "shear_modulus_gpa": 8.598, "electronic_dielectric_constant": 10.031, "hse06_gap_between_levels_at_gamma_ev": 1.078, "failures": [], "structure_from_the_learned_potential": {"cubic_cell_side_angstrom": 14.587, "positions_angstrom": {"Ge": [[1.694, 1.983, 10.835], [5.952, 9.833, 9.445], [9.671, 9.023, 1.935], [7.788, 4.877, 7.703], [12.226, 11.069, 5.731], [8.878, 1.757, 11.798], [6.957, 13.846, 7.003], [9.753, 11.205, 10.773], [0.861, 8.967, 6.451], [6.103, 5.803, 0.303], [7.647, 1.609, 0.833], [13.382, 4.321, 11.726], [13.798, 11.78, 2.258], [11.545, 13.881, 12.808], [6.318, 10.146, 1.189], [7.638, 7.614, 4.773], [0.348, 5.804, 10.423], [3.501, 7.645, 1.711], [4.233, 14.264, 2.577], [10.281, 4.971, 10.221], [10.15, 2.799, 2.196], [13.861, 11.509, 14.397], [7.557, 2.429, 8.127], [1.071, 3.835, 7.916], [5.805, 14.132, 9.296], [4.636, 2.507, 5.707], [2.468, 3.837, 5.834], [3.46, 3.435, 1.487], [12.425, 3.684, 4.201], [13.876, 0.021, 4.359], [7.232, 11.225, 4.92], [2.784, 11.269, 1.178], [1.329, 1.218, 3.541], [0.867, 7.101, 4.725], [2.811, 12.615, 10.374], [2.952, 5.618, 12.953], [8.417, 9.48, 7.829], [10.253, 10.645, 13.108], [1.878, 9.411, 10.178]], "Se": [[10.013, 5.597, 7.937], [0.754, 7.819, 11.624], [10.034, 3.981, 4.238], [8.675, 3.764, 0.592], [10.945, 1.576, 13.059], [2.929, 6.152, 5.481], [6.023, 9.249, 5.482], [1.105, 3.555, 3.867], [13.848, 13.7, 13.425], [4.778, 5.83, 2.499], [8.997, 1.023, 9.496], [3.8, 9.745, 2.813], [1.409, 10.465, 14.009], [3.952, 12.859, 8.335], [12.397, 13.631, 2.789], [10.411, 9.498, 9.295], [5.648, 12.965, 5.099], [7.771, 7.528, 2.411], [11.986, 3.325, 10.083], [14.152, 5.709, 8.172], [10.174, 12.662, 14.326], [1.461, 12.513, 2.708], [9.359, 0.563, 2.144], [8.055, 1.224, 6.127]], "Te": [[12.678, 1.7, 5.935], [0.324, 1.431, 8.7], [2.97, 0.366, 5.372], [4.944, 2.154, 8.436], [2.642, 4.476, 10.045], [7.066, 0.456, 13.158], [11.195, 7.108, 11.387], [9.873, 8.426, 5.742], [0.916, 7.321, 1.989], [3.24, 0.142, 11.886], [12.706, 2.943, 1.706], [2.017, 11.231, 5.981], [0.215, 2.517, 12.93], [6.729, 7.635, 10.903], [5.764, 1.948, 2.613], [1.091, 5.001, 0.304], [12.566, 9.531, 13.37], [13.154, 9.292, 7.577], [8.13, 4.234, 11.524], [13.133, 9.698, 3.589], [6.796, 5.166, 5.301], [8.334, 11.436, 2.575], [2.163, 0.922, 1.088], [0.444, 11.588, 10.011], [13.011, 6.121, 4.944], [4.736, 3.678, 13.645], [5.879, 6.344, 8.627], [11.981, 5.505, 13.517], [11.362, 13.179, 10.305], [14.355, 12.811, 6.314], [8.93, 12.02, 6.765], [7.226, 11.804, 10.828], [2.731, 8.109, 8.112], [3.967, 10.471, 11.458], [4.357, 7.836, 13.87], [8.425, 9.074, 14.012], [4.9, 12.479, 0.226]]}}, "structure_relaxed_by_dft": {"cubic_cell_side_angstrom": 14.664, "positions_angstrom": {"Ge": [[2.545, 2.349, 11.032], [5.838, 9.849, 9.607], [9.691, 9.025, 1.975], [7.889, 4.795, 7.707], [12.456, 11.725, 6.205], [8.939, 1.726, 11.818], [6.872, 13.803, 7.094], [9.786, 11.147, 10.887], [0.28, 9.299, 5.611], [6.047, 5.847, 0.175], [7.676, 1.527, 0.806], [13.61, 4.38, 11.694], [14.043, 12.137, 2.47], [11.505, 13.906, 12.938], [6.209, 9.997, 1.144], [7.75, 7.579, 4.799], [0.339, 5.978, 10.346], [3.375, 7.546, 1.637], [4.266, 14.26, 2.728], [10.463, 4.893, 10.161], [10.165, 2.829, 2.135], [13.96, 11.7, 0.029], [7.523, 2.373, 8.216], [1.142, 4.09, 7.913], [5.725, 14.158, 9.406], [4.705, 2.72, 5.857], [2.501, 4.021, 5.815], [3.486, 3.284, 1.345], [12.44, 3.802, 4.151], [14.035, 0.231, 4.678], [7.146, 11.166, 4.903], [2.82, 11.294, 1.359], [1.369, 1.259, 3.621], [0.728, 7.094, 4.565], [2.759, 12.648, 10.485], [2.961, 5.402, 12.869], [8.394, 9.451, 7.924], [10.328, 10.593, 13.234], [1.792, 9.444, 10.196]], "Se": [[10.176, 5.364, 7.83], [0.519, 7.985, 11.613], [10.037, 3.954, 4.211], [8.577, 3.741, 0.596], [10.997, 1.555, 13.093], [2.877, 6.353, 5.302], [6.048, 9.143, 5.488], [1.296, 3.624, 3.765], [13.811, 13.819, 13.599], [4.738, 5.771, 2.388], [8.996, 0.951, 9.522], [3.923, 9.629, 2.774], [1.39, 10.626, 14.242], [3.884, 12.883, 8.421], [12.649, 13.993, 2.946], [10.483, 9.548, 9.297], [5.54, 12.87, 5.207], [7.846, 7.462, 2.428], [12.198, 3.267, 10.12], [14.1, 5.806, 8.131], [10.112, 12.655, 14.399], [1.653, 12.32, 3.223], [9.447, 0.556, 2.102], [7.888, 1.147, 6.187]], "Te": [[12.978, 2.123, 6.064], [0.847, 1.712, 9.041], [3.196, 0.502, 5.339], [4.909, 2.193, 8.578], [2.771, 5.294, 9.678], [7.103, 0.433, 13.163], [11.315, 7.086, 11.301], [9.914, 8.479, 5.843], [0.788, 7.399, 1.957], [3.126, 14.556, 12.146], [12.725, 3.064, 1.655], [2.459, 10.495, 6.324], [0.403, 2.592, 12.934], [6.492, 7.553, 10.994], [5.801, 1.867, 2.585], [1.028, 4.691, 0.084], [12.655, 9.627, 13.87], [13.231, 9.424, 7.538], [8.296, 4.235, 11.51], [13.058, 10.178, 3.895], [6.791, 5.179, 5.327], [8.172, 11.383, 2.53], [2.115, 0.7, 1.175], [0.411, 11.626, 9.998], [12.937, 6.241, 4.858], [4.894, 3.613, 13.618], [6.074, 6.482, 8.445], [12.126, 5.564, 13.467], [11.305, 13.217, 10.445], [0.087, 13.187, 6.457], [8.858, 11.979, 6.714], [7.274, 11.792, 10.965], [2.663, 8.296, 8.008], [3.853, 10.469, 11.556], [4.139, 7.733, 13.831], [8.555, 8.945, 14.131], [4.917, 12.394, 0.294]]}}, "run_times": ["melt and quench on a learned NEP in LAMMPS, and an anneal on PET-MAD-S 1.6, 6 runs (100 atoms): 1,294 to 1,325 s each on 4 vCPUs (AMD EPYC).", "r²SCAN+rVV10 relaxation in VASP, 6 runs (100 atoms): 561 to 1,905 s each on 16 vCPUs (AMD EPYC, Intel Xeon).", "r²SCAN response to a field in VASP, 4 runs (100 atoms): 2,480 to 3,074 s each on 16 vCPUs (AMD EPYC).", "r²SCAN+rVV10 force constants in VASP, 4 runs (100 atoms): 388 to 920 s each on 16 vCPUs (AMD EPYC, Intel Xeon).", "r²SCAN+rVV10 elastic constants in VASP, 6 runs (100 atoms): 631 to 1,219 s each on 16 vCPUs (AMD EPYC, Intel Xeon).", "HSE06 levels in VASP, 4 runs (100 atoms): 217 to 705 s each on 16 vCPUs (AMD EPYC).", "r²SCAN optical spectrum in VASP, 4 runs (100 atoms): 627 to 750 s each on 16 vCPUs (AMD EPYC, Intel Xeon)."]}